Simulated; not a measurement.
{"formula": "CsYbSe2", "space_group": "P6_3/mmc", "property": "lattice thermal conductivity", "of": {"temperature_K": 300}, "method": {"name": "the phonons' Boltzmann equation with three-phonon, four-phonon and isotope scattering but none by electrons or spins, and wave-like tunnelling between branches, on forces from r²SCAN+rVV10", "program": "The DFT code, phono3py 4.13 and FourPhonon 1.3, with our own scripts for the force constants", "known_error": "In our test on six metals, against the lattice's part in published calculations that have the electrons' scattering, three came within 15% and three were about 2 to 4 times too high, and four carbides and nitrides that we checked for their high values were 4 to 9 times too high."}, "notes": ["The conductivity is a mean over directions, for the perfect lattice as it is at 0 K, whether or not that survives to this temperature.", "The force constants were fitted to the forces in 40 randomly displaced supercells, without the long-range forces of Born charges, which need a gap.", "The strongest bonds set the cubic forces' share, which says little of a loosely held atom.", "The carriers' medians are weighted by the heat that each mode carries, and that of the free path needn't be the product of the other two. These medians follow whichever modes still carry the heat, so more scattering can raise them.", "Branches are counted from the lowest at each wavevector.", "The phonons' mesh has 1,445 wavevectors, and a listed mode's share of the heat is that of all its equivalent wavevectors together. The modes nearest Γ also stand for the longer waves that the mesh misses, so their shares, and those of the lowest frequencies, depend on the mesh.", "Tunnelling between branches is in the conductivity, and is left out of the shares of the heat and of the medians.", "The heat capacity and the diffusivity too are the vibrations' alone.", "The supercells' electrons are smeared by 0.2 eV, which weakens any anomaly that comes from the Fermi surface.", "Wavevectors q are in the reciprocal axes of the conventional cell.", "The values leave out spin–orbit coupling.", "The remaining notes are on the crystal's structure and ground state.", "r²SCAN binds trivalent Yb too weakly, by about 0.6 eV for each Yb atom beyond its usual error, and divalent YbCl₂ by 0.4, in our tests against measurement. It also puts Yb's filled 4f levels too high, which narrows the gap of a compound of divalent Yb or closes it.", "r²SCAN+rVV10 can give a metal moments that are too large, or that the real one lacks, and can choose the wrong order."], "caution": "Some of these results are doubtful; see the notes after them.", "values": {"conductivity_W_per_m_K": 2.7, "conductivity_by_axis_W_per_m_K": {"a": 3.1, "b": 3.1, "c": 2.0}, "isotopically_pure_conductivity_W_per_m_K": 2.8, "conductivity_in_100_nm_grains_W_per_m_K": 2.0, "conductivity_by_axis_within_one_100_nm_grain_W_per_m_K": {"a": 2.3, "b": 2.3, "c": 1.4}, "frequency_below_which_heat_is_carried_in_100_nm_grains_cm-1": {"50%": 46, "90%": 80}, "percent_of_heat_by_the_lowest_three_branches_in_100_nm_grains": 49, "lattice_thermal_diffusivity_mm2_per_s": 2.1, "isochoric_heat_capacity_MJ_per_m3_K": 1.29, "heat_carriers": {"median_free_path_nm": 26, "median_speed_km_per_s": 1.5, "median_lifetime_ps": 18, "percent_of_heat_capacity_that_carries_half_the_heat": 3.1}, "frequency_below_which_heat_is_carried_cm-1": {"50%": 42, "90%": 74}, "percent_of_heat_by_frequency_cm-1": {"0 to 10": 3, "10 to 20": 13, "20 to 30": 12, "30 to 40": 17, "40 to 50": 23, "50 to 60": 14, "60 to 70": 5, "70 to 80": 5, "80 to 90": 3, "over 90": 5}, "percent_of_heat_by_branch": {"1": 20, "2": 13, "3": 23, "4": 9, "5": 11, "6": 5, "7 to 24": 19}, "modes_that_carry_the_most_heat": [{"branch": 3, "at": "q = (1/17, 0, 0)", "equivalent_wavevectors": 6, "frequency_cm-1": 16, "speed_km_per_s": 3.0, "lifetime_ps": 84, "percent_of_heat": 3.8}, {"branch": 1, "at": "q = (1/17, 0, 1/5)", "equivalent_wavevectors": 12, "frequency_cm-1": 12, "speed_km_per_s": 1.8, "lifetime_ps": 120, "percent_of_heat": 2.9}, {"branch": 1, "at": "q = (1/17, 0, 0)", "equivalent_wavevectors": 6, "frequency_cm-1": 9, "speed_km_per_s": 1.6, "lifetime_ps": 170, "percent_of_heat": 2.2}, {"branch": 5, "at": "q = (2/17, 1/17, 1/5)", "equivalent_wavevectors": 24, "frequency_cm-1": 43, "speed_km_per_s": 2.4, "lifetime_ps": 23, "percent_of_heat": 1.6}, {"branch": 3, "at": "q = (1/17, 0, 1/5)", "equivalent_wavevectors": 12, "frequency_cm-1": 22, "speed_km_per_s": 3.2, "lifetime_ps": 19, "percent_of_heat": 1.5}, {"branch": 3, "at": "q = (1/17, 1/17, 0)", "equivalent_wavevectors": 6, "frequency_cm-1": 28, "speed_km_per_s": 2.8, "lifetime_ps": 53, "percent_of_heat": 1.5}, {"branch": 3, "at": "q = (2/17, 0, 0)", "equivalent_wavevectors": 6, "frequency_cm-1": 32, "speed_km_per_s": 2.9, "lifetime_ps": 48, "percent_of_heat": 1.3}, {"branch": 3, "at": "q = (0, 0, 1/5)", "equivalent_wavevectors": 2, "frequency_cm-1": 14, "speed_km_per_s": 3.4, "lifetime_ps": 86, "percent_of_heat": 1.3}], "heat_capacity_weighted_anharmonic_linewidth_percent_of_frequency": 1.3, "cubic_forces_at_classical_thermal_displacements_percent_of_harmonic": 23, "four_phonon_percent_of_heat_carrying_phonons_scattering": 10, "tunnelling_percent_of_conductivity": 2}, "structure": {"cell": {"a": 4.2, "c": 16.443}, "sites": [["Cs", "2c", "1/3", "2/3", 0.25], ["Yb", "2a", 0, 0, 0], ["Se", "4f", "1/3", "2/3", 0.5915]], "relaxed_in": "r²SCAN+rVV10", "starting_structure": "a measured one from the Crystallography Open Database"}, "ground_state": {"method": "r²SCAN+rVV10", "program": "dft", "energy_above_hull_meV_per_atom": 1, "magnetic_order": "antiferromagnetic"}, "notes_on_the_results": {"notes": ["Its phonons live so long that scattering by electrons, which is left out, may well dominate. So the conductivity may be several times too high, and fall too fast with temperature.", "The forces are those of the antiferromagnetic state that was calculated, at 0 K. Its spins then have less symmetry than the crystal, so the fit averages the force constants over their domains, and misses the harmonic forces by 0.7%. Heat that the spins carry is left out, and so is their scattering of phonons. That scattering would lower the lattice's part, above all where the spins are disordered.", "In r²SCAN+rVV10 the crystal has no gap, or one of under 0.1 eV. Heat that electrons carry, which is most of a good metal's, is left out, and so is their scattering of phonons. In our test, InAs, InSb and black phosphorus, whose calculated gaps are under 0.1 eV, came within 13% of their measured conductivities. Cu, TiC and θ-TaN came within 15% of the lattice's part in published calculations that have that scattering, but W was 4 times as high. Al was about 2 to 3.5 times as high as published even without it. TiN, HfN, TaC and NbC, which were checked for their high values, were 4 to 9 times as high as published lattice parts.", "The conductivity would be 12% higher without four-phonon scattering, and 4% lower in the relaxation-time approximation.", "Our own correction for the longest sound waves, which phono3py's mesh samples poorly, gives 6% of the conductivity.", "The grains' walls are taken to scatter every phonon. The conductivity in grains includes 0.06 W/(m K) of tunnelling, which was calculated again with the walls' scattering added to the modes' widths. The values by axis within one grain include tunnelling.", "By the fitted force constants, the lowest optical mode at Γ is 31 cm⁻¹, moving the atoms mostly perpendicular to c, with 58% of its kinetic energy on Yb and 42% on Se; and the lowest mode of the waves that double the cell, at A, is 19 cm⁻¹, moving the atoms mostly perpendicular to c, with 41% of its kinetic energy on Yb, 35% on Se and 24% on Cs. Under 40 cm⁻¹ the fit can be off by tens of cm⁻¹, and can hide a weak instability. A mode can be low because its atoms are heavy, so these shares needn't show which atom is held most loosely.", "The fitted force constants give no imaginary phonon.", "Its harmonic spectrum, by frozen waves, isn't settled, since shifts of the atoms by about 0.003 Å changed the energy or the moments by more than harmonic forces allow. So its stability isn't known, and the same may have spoilt the numbers here.", "The remaining notes are on the crystal's structure and ground state.", "With an open 4f shell on Yb, the crystal may really have a gap: in our tests r²SCAN left none in NaYbS₂, to which HSE06 gave 2.2 eV."]}, "run_times": {"this_property": ["Drawing of randomly displaced supercells: 1 s on 4 vCPUs (Intel Xeon).", "r²SCAN+rVV10 single point, 44 runs (spin-polarised): from 2.0 min (48 atoms, 18 k-points) to 8.6 min (80 atoms, 18 k-points) on 16 vCPUs, summing to 3.0 h.", "phono3py and FourPhonon, phonon Boltzmann transport with three-phonon scattering and randomly sampled four-phonon processes, after a fit of force constants to given forces (8 atoms, 1,445 three-phonon q-points): 7.4 min on 16 vCPUs (AMD EPYC).", "Together these used 51 vCPU-hours."]}}